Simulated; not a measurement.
{"formula": "V3O2F5", "space_group": "Immm", "property": "relaxed structure and formation energy", "method": {"name": "r²SCAN+U (U = 1 eV on V)", "program": "dft", "known_error": "On oxides and halides with a U in our tests, it missed measured formation enthalpies by 0.03 eV per atom and volumes by 1% on average. Its competing phases and elements may have used any of our builds. Put on one zero, their energies agreed within 0.13 meV per atom in nine of ten, but about one magnetic run in fifty ended in another state."}, "notes": ["A learned potential took the relaxation's first steps, and DFT finished it. No distortion of lower symmetry was looked for, except any that an order of spins or orbitals brings, so the crystal may be unstable against one.", "The hull is built from a list of measured and predicted phases of these elements, in the same method. Most of those were relaxed by a learned potential and then loosely by DFT, which in a few left the potential's cell as it was.", "The energies of the metals with a U, and of O₂, F₂ and Cl₂, each have a shift that is fitted to measured formation enthalpies.", "In our tests on fluorides of Cr and Co, the method favoured the metal's higher valence by about 0.2 eV per metal atom, which bears on the energy above the hull.", "A label such as V1 counts that element's sites, in the structure's order.", "The formation energy is relative to V's fitted energy, O₂'s fitted energy and F₂'s fitted energy.", "Our list of phases has no other structure of this formula, so none was compared.", "The relaxed crystal is itself among the listed phases, one from the Materials Project.", "Its gap is called direct or indirect in the zone of the magnetic cell, which is twice as large as the crystal's primitive cell and folds its bands.", "In our tests on five chlorides and bromides, the gap in r²SCAN with a U was up to 1.5 eV too narrow. We have tested no fluoride, whose gap may be several eV too narrow.", "r²SCAN+U can choose the wrong magnetic order, or give one to a crystal that really has none."], "caution": "Some of these results are doubtful; see the notes after them.", "values": {"formation_energy_eV_per_atom": -2.87, "energy_above_hull_meV_per_atom": 115, "band_gap_eV": 0.96, "gap_is_direct": false, "least_direct_gap_eV": 0.99, "density_g_per_cm3": 2.95, "volume_Å3_per_atom": 15.74, "magnetic_order": "antiferromagnetic", "kind_of_order_is_decided_in_this_method": false, "net_moment_μB_per_formula_unit": 0.0, "dimensions_of_bonding": 3, "is_polar": false, "nearest_neighbours_Å": {"V–O": 1.9, "V–F": 1.95}, "neighbours": {"V1": "2 O at 1.90 Å and 4 F (2 at 1.98 and 2 at 2.10 Å) [VO₂F₄ octahedron, angles 75 to 100°]", "V2": "2 O at 1.93 Å and 4 F (2 at 1.95 and 2 at 2.10 Å) [VO₂F₄ octahedron, angles 78 to 102°]", "O": "3 V (1 at 1.90 and 2 at 1.93 Å)", "F1": "2 V at 1.98 Å (105° apart)", "F2": "2 V at 1.95 Å (107° apart)", "F3": "3 V at 2.10 Å"}, "shortest_distances_of_other_pairs_Å": {"V–V": 3.03}, "lowest_mixture_of_other_formulas": [{"formula": "VOF", "space_group": "Pmn2_1", "share_of_atoms": 0.6, "formation_energy_eV_per_atom": -2.847, "structure_is_from": "our own calculations"}, {"formula": "VF3", "space_group": "R-3c", "share_of_atoms": 0.4, "formation_energy_eV_per_atom": -3.192}], "energy_above_that_mixture_meV_per_atom": 115}, "structure": {"cell": {"a": 6.278, "b": 7.371, "c": 13.608}, "sites": [["V", "4i", 0, 0, 0.1155], ["V", "8k", 0.25, 0.25, 0.25], ["O", "8m", 0.2249, 0, 0.2088], ["F", "4e", 0.1931, 0, 0], ["F", "8l", 0, 0.219, 0.3338], ["F", "8l", 0, 0.2775, 0.149]], "relaxed_in": "r²SCAN+U (U = 1 eV on V)", "before_relaxation": {"source": "a calculated one from the Alexandria database", "space_group": "Immm", "cell": {"a": 6.415, "b": 7.499, "c": 13.838}, "sites": [["V", "4i", 0, 0, 0.1152], ["V", "8k", 0.25, 0.25, 0.25], ["O", "8m", 0.2231, 0, 0.2095], ["F", "4e", 0.1921, 0, 0], ["F", "8l", 0, 0.2215, 0.334], ["F", "8l", 0, 0.2772, 0.1488]]}}, "notes_on_the_results": {"notes": ["Through its 2 O and 4 F, V1 shares edges with 5 V. Through its 2 O and 4 F, V2 shares edges with 4 V, and corners with 2 V (V–O–V 145°).", "The magnetic order is undecided, since the lowest states are too close to rank with confidence.", "The gap depends on the order: in r²SCAN+U and on the same k-points, another state, with a net moment of 6.0 μB per formula unit, has a gap that is 0.14 eV narrower.", "Occupations of the d shells' natural orbitals, out of 1 for each spin, with U = 1 eV on V: V1, majority 0.99 × 2, 0.30, 0.17, 0.16 and minority 0.22, 0.15, 0.12, 0.07, 0.06; V2, majority 0.99, 0.98, 0.29, 0.16, 0.15 and minority 0.22, 0.14, 0.11, 0.07, 0.05.", "The electrons with a U may settle in several states, and this is the lowest that a search found in this cell."]}, "run_times": {"relaxation_and_ground_state": ["The learned potential PET-OMat, first guess at the structure, which DFT may not use (20 atoms): 8 s on 4 vCPUs (AMD EPYC).", "r²SCAN+U single point, 5 runs: from 15 s (20 atoms, 72 k-points, light settings) to 24 s (20 atoms, 32 k-points, spin-polarised) on 4 vCPUs (AMD EPYC), summing to 1.7 min.", "r²SCAN+U single point, 24 runs (spin-polarised): from 8 s (20 atoms, 72 k-points, light settings) to 36 s (80 atoms, 24 k-points, light settings) on 16 vCPUs (AMD EPYC), summing to 6.7 min.", "r²SCAN+U search for the lowest filling of the orbitals, 2 runs (spin-polarised, light settings): 35 s (40 atoms, 4 k-points) and 72 s (20 atoms, 12 k-points) on 4 vCPUs (AMD EPYC).", "r²SCAN+U relaxation, 2 runs (20 atoms, spin-polarised, 6 steps): 20 s (72 k-points) and 27 s (32 k-points) on 16 vCPUs (AMD EPYC).", "r²SCAN+U single point with band energies, 2 runs (40 atoms, 64 k-points, spin-polarised): 39 s (bands at 23 k-points) and 77 s (bands at 73 k-points) on 16 vCPUs (AMD EPYC).", "Together these used 2.7 vCPU-hours."]}}